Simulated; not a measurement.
{"formula": "C16H10N2O3", "space_group": "P-1", "property": "spin–orbit splittings at the band edges", "method": {"name": "r²SCAN with spin–orbit coupling", "program": "dft", "known_error": "In our tests on 11 semiconductors with no atom heavier than tellurium, r²SCAN's split-off energies were typically 5% under the measured ones (in Carrier and Wei, arXiv:cond-mat/0403409), while its gaps are usually too narrow, and its spin splittings have had only one test against measurement (Sakano et al., arXiv:1205.3005)."}, "notes": ["The bands, and so the gap, were made self-consistent with spin–orbit coupling, with no atom moved.", "The crystal has an inversion, which with time reversal keeps every level twofold, so no band's spins are split.", "Coordinates of k are in the reciprocal axes of the conventional cell.", "The remaining notes are on the crystal's structure and ground state.", "In a crystal of molecules, the gap in r²SCAN+rVV10 was typically 35 to 45% narrower than by G₀W₀ in our tests."], "structure": {"cell": {"a": 7.118, "b": 7.901, "c": 10.727, "alpha": 82.21, "beta": 85.64, "gamma": 89.6}, "sites": [["C", "2i", 0.0059, 0.1666, 0.0708], ["C", "2i", 0.0303, 0.6349, 0.1258], ["C", "2i", 0.0526, 0.4765, 0.7751], ["C", "2i", 0.0832, 0.2778, 0.963], ["C", "2i", 0.1873, 0.112, 0.6108], ["C", "2i", 0.1991, 0.9502, 0.5737], ["C", "2i", 0.2442, 0.2564, 0.5266], ["C", "2i", 0.248, 0.5031, 0.7635], ["C", "2i", 0.2717, 0.9383, 0.4513], ["C", "2i", 0.2798, 0.3013, 0.9488], ["C", "2i", 0.2937, 0.7897, 0.3832], ["C", "2i", 0.316, 0.2433, 0.4039], ["C", "2i", 0.3292, 0.0816, 0.3686], ["C", "2i", 0.3616, 0.4155, 0.849], ["C", "2i", 0.3952, 0.0265, 0.2446], ["C", "2i", 0.3968, 0.2064, 0.0397], ["H", "2i", 0.0336, 0.4578, 0.2953], ["H", "2i", 0.1454, 0.8531, 0.9148], ["H", "2i", 0.1274, 0.1267, 0.7047], ["H", "2i", 0.1811, 0.6577, 0.1149], ["H", "2i", 0.1478, 0.8386, 0.6369], ["H", "2i", 0.23, 0.3818, 0.5554], ["H", "2i", 0.3107, 0.5901, 0.6846], ["H", "2i", 0.3562, 0.3576, 0.34], ["H", "2i", 0.4553, 0.9501, 0.7818], ["H", "2i", 0.5131, 0.4315, 0.84], ["O", "2i", 0.2616, 0.6405, 0.4178], ["O", "2i", 0.3628, 0.8455, 0.2619], ["O", "2i", 0.4301, 0.7891, 0.9674], ["N", "2i", 0.1055, 0.0891, 0.157], ["N", "2i", 0.2955, 0.1096, 0.1407]], "relaxed_in": "r²SCAN+rVV10", "starting_structure": "a measured one from the Crystallography Open Database"}, "values": {"r²SCAN_gap_without_the_coupling_eV": 3.26, "r²SCAN_gap_with_the_coupling_eV": 3.27, "valence_top_at": "near k = (0, 0.5, 0.33)", "conduction_bottom_at": "near k = (0.08, 0.42, 0.08)", "valence_spin_splitting_meV": 0, "valence_spin_splitting_coefficient_α_eV_Å": 0, "conduction_spin_splitting_meV": 0, "conduction_spin_splitting_coefficient_α_eV_Å": 0}, "ground_state": {"method": "r²SCAN+rVV10", "program": "dft", "energy_above_hull_meV_per_atom": 252, "magnetic_order": "none"}, "notes_on_the_results": {"notes": ["Without the coupling, neither edge is a threefold level that lies clear of the other bands, so no split-off energy is given.", "The remaining notes are on the crystal's structure and ground state.", "Its volume ends 7% smaller than in the measured structure from which it began. The calculation leaves out thermal and zero-point expansion."]}, "run_times": {"this_property": ["r²SCAN single point, 2 runs (62 atoms): 10 s (18 k-points) and 26 s (72 k-points) on 16 vCPUs (Intel Xeon).", "r²SCAN single point with band energies, 3 runs (62 atoms, 18 k-points): from 13 s (bands at 30 k-points) to 35 s (bands at 80 k-points) on 16 vCPUs (Intel Xeon), summing to 71 s.", "r²SCAN+SOC single point with band energies (62 atoms, 18 k-points, with a search for the band edges over many further k-points): 18 s on 16 vCPUs (AMD EPYC).", "Together these used 33 vCPU-minutes."]}}